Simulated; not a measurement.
{"formula": "Mg5Ag3", "space_group": "I4/mmm", "property": "orbital make-up of the electronic states", "method": {"name": "r²SCAN, with Löwdin's projections of the states", "program": "our DFT code", "known_error": "In our tests on 61 crystals, our DFT code and VASP agreed within 0.05 eV on a centre and 1 point on a share nine times in ten, but another choice of orbitals often changes a share by 10 to 60% of itself, and typically moves a centre by 0.1 eV, or by 0.3 for an early metal's d and 0.7 for a metal's p."}, "notes": ["Our DFT code projects the states on free atoms' orbitals, made orthogonal by Löwdin's method, and our own script averages over energy, so counts and shares are approximate.", "A shell's centre is the mean energy of the middle 80% of its filled states, over all its element's atoms, and its marks are the means around their 10% and 90% points. Its count includes its share of the bonds, so a formally empty shell has one too.", "Energies are from the Fermi level, and states are counted down to −12 eV. A shell may have gaps between its marks, so its centre is a mean and needn't be a level. Weight in a distant band can pull a mark far out, and the centre too.", "Densities of states are of both spins, and are converged to about 5%, except beside narrow peaks and in dips. Those at the Fermi level are averaged over about 0.1 eV, so beside a steep edge they take in its tail."], "caution": "Some of these results are doubtful; see the notes after them.", "structure": {"cell": {"a": 4.709, "c": 13.597}, "sites": [["Mg", "2a", 0, 0, 0], ["Mg", "8g", 0, 0.5, 0.132], ["Ag", "2b", 0, 0, 0.5], ["Ag", "4e", 0, 0, 0.2469]], "relaxed_in": "r²SCAN", "starting_structure": "a calculated one from the Alexandria database"}, "values": {"filled_shells": {"Ag 4d": {"electrons_per_atom": 9.9, "centre_eV": -5.39, "lower_mark_eV": -6.0, "upper_mark_eV": -4.8}}, "states_at_the_fermi_level_per_eV_per_atom": 0.24, "mean_states_per_eV_per_atom_in_ranges_from_the_fermi_level": {"−1.5 to 0 eV": 0.31, "−0.3 to 0 eV": 0.27, "0 to 0.3 eV": 0.25, "0 to 1.5 eV": 0.25}, "shares_at_the_fermi_level_percent": {"Ag 4d": 3, "the rest": 97}, "states_at_the_fermi_level_per_eV_per_atom_of_its_element": {"Ag 4d": 0.02}}, "ground_state": {"method": "r²SCAN", "program": "our DFT code", "energy_above_hull_meV_per_atom": 21, "magnetic_order": "none"}, "notes_on_the_results": {"notes": ["Within 1.5 eV of the Fermi level the density of states, per eV and atom and averaged over about 0.1 eV, is highest (0.35) at −1.10 eV. Within 1.5 eV of the Fermi level it is lowest (0.23) at +1.20 eV.", "The rest of the states lies in shells that aren't named, such as most elements' outer s, or in no orbital, as between the atoms. At the Fermi level it is so large that the named shells are a poor description. Most metals' empty p shells aren't projected on, so their neighbours' counts and shares take in part of that weight.", "The remaining notes are on the crystal's structure and ground state.", "The crystal's relaxation began in space group Fmmm with 8 atoms in the primitive cell, and ended within 0.03 Å of the higher symmetry of space group I4/mmm."]}, "run_times": {"this_property": ["Our DFT code, r²SCAN single point with density of states (8 atoms, 8×8×8 k-mesh, 15×15×15 k-mesh for the density of states): 14 s on 16 vCPUs (AMD EPYC)."]}}